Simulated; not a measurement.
{"formula": "La3Mg", "space_group": "I4/mmm", "property": "electric field gradients and quadrupole couplings", "method": {"name": "r²SCAN", "program": "dft", "known_error": "In our tests on 74 crystals, 83 quadrupole couplings of various elements lay typically 10% from the measured ones, and within 25% four times in five, though small ones can be far off."}, "notes": ["The gradients are for atoms at rest. Vzz is the tensor's principal value of largest size. A coupling is the size of eQVzz/h, for the isotope's tabulated quadrupole moment Q (Stone, IAEA, INDC(NDS)-0833, 2021). A site's number counts its element's sites in the structure's order."], "caution": "Some of these results are doubtful; see the notes after them.", "values": {"sites": {"La1": {"Vzz_1e21_V_per_m2": 9.27, "asymmetry": 0.39, "Vzz_axis": "at right angles to c", "isotope": "139La", "quadrupole_coupling_size_MHz": 46.2, "highest_NQR_line_MHz": 9.74}, "La2": {"Vzz_1e21_V_per_m2": -4.58, "asymmetry": 0.0, "Vzz_axis": "along c", "isotope": "139La", "quadrupole_coupling_size_MHz": 22.8, "highest_NQR_line_MHz": 4.88}, "La3": {"Vzz_1e21_V_per_m2": 12.6, "asymmetry": 0.0, "Vzz_axis": "along c", "isotope": "139La", "quadrupole_coupling_size_MHz": 62.9, "highest_NQR_line_MHz": 13.5}, "Mg": {"Vzz_1e21_V_per_m2": 0.09, "asymmetry": 0.0, "isotope": "25Mg", "quadrupole_coupling_size_MHz": 0.423, "highest_NQR_line_MHz": 0.127}}}, "structure": {"cell": {"a": 5.081, "c": 20.779}, "sites": [["La", "4c", 0, 0.5, 0], ["La", "4d", 0, 0.5, 0.25], ["La", "4e", 0, 0, 0.1268], ["Mg", "4e", 0, 0, 0.3735]], "relaxed_in": "r²SCAN", "starting_structure": "a calculated one from the Alexandria database"}, "ground_state": {"method": "r²SCAN", "program": "dft", "energy_above_hull_meV_per_atom": 35, "magnetic_order": "none"}, "notes_on_the_results": {"notes": ["At Mg, a coarser mesh of k-points may change the gradient by up to a quarter, or by 0.04 × 10²¹ V/m² where it is small.", "The remaining notes are on the crystal's structure and ground state.", "Another structure of this formula, one built by analogy with a form of Tb₃Mg, in space group P4/mmm, lies 29 meV per atom below the crystal."]}, "run_times": {"this_property": ["r²SCAN single point with electric field gradients (8 atoms, 1,600 k-points): 8 s on 16 vCPUs (AMD EPYC).", "r²SCAN single point with electric field gradients (8 atoms, 675 k-points): 10 s on 4 vCPUs (AMD EPYC).", "Together these used 2.8 vCPU-minutes."]}}